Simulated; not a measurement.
{"formula": "SnS2", "space_group": "P-3m1", "property": "how the gap and the moments change with volume and pressure", "method": {"name": "a calculation under pressure, starting from the crystal as relaxed in RPBE", "program": "our DFT code", "run_in": "RPBE", "as_run": ["Our DFT code calculated the response to pressure, in RPBE."], "in_general": "The crystal is held at 2% less and more volume, or 1% if its gap is narrow, with its shape and atoms relaxed, in the ground state's own method and magnetic order. The gap is that method's own, and not a hybrid's. No slope counts where the two sides differ widely, as when another band edge or spin state takes over. Our DFT code or VASP gives each cell's forces, stress, moments and levels. Our DFT code relaxes the atoms, and our own scripts do so for VASP, whose stress they correct for its cutoff. They also choose the cells and take differences."}, "notes": ["Our DFT code calculated the response to pressure, in RPBE.", "These calculations were built for searches that have targets. A number that is said to meet or count for no target, or not to be judged, is one that we don't rely on."], "caution": "Some of these results are doubtful; see the notes after them.", "structure": {"cell": {"a": 3.739, "c": 7.831}, "sites": [["Sn", "1a", 0, 0, 0], ["S", "2d", "1/3", "2/3", 0.189]], "relaxed_in": "RPBE", "starting_structure": "a measured one from the Crystallography Open Database"}, "values": {"gap's_slope_with_the_logarithm_of_the_volume_in_eV": null, "gap's_slope_with_pressure_in_meV_per_GPa": null, "least_direct_gap's_slope_with_the_logarithm_of_the_volume_in_eV": null, "growth_of_the_moments_for_1%_more_volume_in_%": null, "bulk_modulus_under_hydrostatic_pressure_in_GPa": null}, "notes_on_the_results": {"notes": ["Under pressure: the stress doesn't follow the strain smoothly, as happens near a transition, so the numbers that follow may be far off, and don't count as results. With 2% less and more volume (steps of 0.02 in ln V), and the shape and atoms relaxed, the pressure changes by +0.04 and −0.01 GPa, which is a bulk modulus of 1.3 GPa. Each 1% of volume changes a by 0.01% and c by 0.98%. Since layers, chains and molecules are too easily squeezed without dispersion forces, that modulus can't be trusted, and nor can a slope per GPa, so neither counts for a target. The RPBE gap changes by −2 meV when squeezed and by +2 meV when stretched, so dE/d ln V is 0.10 eV and dE/dP is −80.4 meV per GPa. The least direct gap changes by +1 meV when squeezed and by 0 meV when stretched, so its dE/d ln V is −0.01 eV and its dE/dP is 10.4 meV per GPa."], "on_the_method": {"caveats": ["Its layers, chains or molecules are all but unbound in this functional, so its volume probably depends on where the relaxation stopped."]}}, "run_times": {"this_calculation": ["Our DFT code, RPBE relaxation in a fixed cell, 5 runs (3 atoms, 500 k-points): from 2 s (1 step) to 5 s (3 steps) on 4 vCPUs (Intel Xeon), summing to 19 s.", "Our DFT code, RPBE single point with band energies, 3 runs (3 atoms, 108 k-points, bands at 54 k-points): 2 s each on 4 vCPUs (Intel Xeon), summing to 6 s.", "Together these used 1.7 vCPU-minutes."]}}